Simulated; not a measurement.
{"formula": "Co6Ni8Pt", "space_group": "R-3", "property": "relaxed structure and formation energy", "method": {"name": "r²SCAN", "program": "dft", "known_error": "On magnetic metals in our tests, it missed measured formation enthalpies by 0.08 eV per atom and volumes by 2% on average. Its competing phases and elements may have used any of our builds. Put on one zero, their energies agreed within 0.13 meV per atom in nine of ten, but about one magnetic run in fifty ended in another state."}, "notes": ["A learned potential took the relaxation's first steps, and DFT finished it. No distortion of lower symmetry was looked for, except any that an order of spins or orbitals brings, so the crystal may be unstable against one.", "The values with spin–orbit coupling rest on a further run, with no atom moved and the spins started along c. All the others leave it out.", "The hull is built from a list of measured and predicted phases of these elements, in the same method. Most of those were relaxed by a learned potential and then loosely by DFT, which in a few left the potential's cell as it was.", "In our tests the cohesive energies of 22 transition metals missed by 0.4 eV per atom on average, and a compound carries its elements' errors in proportion.", "The states at the Fermi level are averaged over about 0.1 eV.", "A label such as Ni1 counts that element's sites, in the structure's order.", "The formation energy is relative to ferromagnetic fcc Co (lower in r²SCAN than its usual form), ferromagnetic fcc Ni and fcc Pt.", "Our list of phases has no other structure of this formula, so none was compared.", "r²SCAN puts the magnetic metals Cr, Fe and Co too low in energy beside many of their compounds, so one that has been made can seem unstable, most of all where that element is among its competing phases. In our tests, the formation energies of CoSb, Co₂P, Zr₂Co, HfCo₂, FeGe, FeSi and Cr₃Si lay about 0.1 to 0.2 eV per atom above measured ones, but those of Pt's alloys with Cr or Fe (CrPt₃, FePt, FePt₃ and Fe₃Pt) lay about as far below.", "r²SCAN can give a metal moments that are too large, or that the real one lacks, and can choose the wrong order."], "values": {"formation_energy_eV_per_atom": 0.001, "energy_above_hull_meV_per_atom": 46, "cohesive_energy_eV_per_atom": 4.75, "band_gap_eV": 0.0, "states_at_fermi_level_per_eV_per_atom": 1.02, "unenhanced_sommerfeld_coefficient_mJ_per_K2_per_mol_of_atoms": 2.4, "density_g_per_cm3": 10.25, "volume_Å3_per_atom": 10.99, "magnetic_order": "ferromagnetic", "kind_of_order_is_decided_in_this_method": true, "net_moment_μB_per_formula_unit": 17.48, "formation_energy_with_spin_orbit_eV_per_atom": 0.002, "band_gap_with_spin_orbit_eV": 0.0, "states_at_fermi_level_with_spin_orbit_per_eV_per_atom": 1.01, "dimensions_of_bonding": 3, "is_polar": false, "nearest_neighbours_Å": {"Co–Ni": 2.45, "Ni–Pt": 2.49}, "neighbours": {"Co": "5 Ni (1 at 2.45, 2 at 2.47 and 2 at 2.55 Å), 6 Co (4 at 2.47 and 2 at 2.53 Å) and 1 Pt at 2.57 Å [cuboctahedron]", "Ni1": "3 Pt at 2.49 Å, 3 Ni at 2.49 Å and 6 Co at 2.55 Å [cuboctahedron]", "Ni2": "3 Co (1 at 2.45 and 2 at 2.47 Å) and 9 Ni (5 at 2.48 and 4 at 2.49 Å) [anticuboctahedron]", "Pt": "6 Ni at 2.49 Å and 6 Co at 2.57 Å [cuboctahedron]"}, "lowest_mixture_of_other_formulas": [{"formula": "CoNi", "space_group": "Pmma", "share_of_atoms": 0.476, "formation_energy_eV_per_atom": -0.024, "structure_is_from": "our own calculations"}, {"formula": "Co2NiPt", "space_group": "Cmcm", "share_of_atoms": 0.267, "formation_energy_eV_per_atom": -0.117, "structure_is_from": "our own calculations"}, {"formula": "CoNi8", "space_group": "I4/mmm", "share_of_atoms": 0.257, "formation_energy_eV_per_atom": -0.007, "structure_is_from": "Alexandria"}], "energy_above_that_mixture_meV_per_atom": 46}, "structure": {"cell": {"a": 4.307, "c": 30.786}, "sites": [["Co", "18f", 0.0001, 0.3385, 0.0688], ["Ni", "6c", 0, 0, 0.3333], ["Ni", "18f", 0.0001, 0.6672, 0.1337], ["Pt", "3a", 0, 0, 0]], "relaxed_in": "r²SCAN", "before_relaxation": {"source": "a calculated one from the Alexandria database", "space_group": "R-3", "cell": {"a": 4.359, "c": 30.899}, "sites": [["Co", "18f", 0, 0.3382, 0.0687], ["Ni", "6c", 0, 0, 0.3334], ["Ni", "18f", 0.0003, 0.6675, 0.1335], ["Pt", "3a", 0, 0, 0]]}}, "run_times": {"relaxation_and_ground_state": ["The learned potential PET-OMat, first guess at the structure, which DFT may not use (15 atoms): 10 s on 4 vCPUs (AMD EPYC).", "r²SCAN single point, 2 runs (15 atoms): 22 s (64 k-points, spin-polarised) and 26 s (242 k-points, light settings) on 4 vCPUs (Intel Xeon).", "r²SCAN single point, 18 runs (spin-polarised): from 8 s (15 atoms, 242 k-points, light settings) to 5.4 min (60 atoms, 64 k-points, light settings) on 16 vCPUs, summing to 18 min.", "r²SCAN relaxation, 3 runs (spin-polarised): from 49 s (15 atoms, 324 k-points, 6 steps) to 9.7 min (60 atoms, 60 k-points, 7 steps) on 16 vCPUs (Intel Xeon), summing to 12 min.", "r²SCAN single point, 7 runs (spin-polarised, light settings): from 24 s to 8.2 min (both of those: 30 atoms, 121 k-points) on 16 vCPUs, summing to 22 min.", "r²SCAN single point with band energies (15 atoms, 722 k-points, bands at 244 k-points, spin-polarised): 81 s on 16 vCPUs (Intel Xeon).", "r²SCAN single point with density of states (15 atoms, 121 k-points, 968-point k-mesh for the density of states, spin-polarised): 24 s on 16 vCPUs (Intel Xeon).", "r²SCAN+SOC single point with density of states (15 atoms, 121 k-points, 968-point k-mesh for the density of states): 2.2 min on 16 vCPUs (Intel Xeon).", "Together these used 15 vCPU-hours."]}}